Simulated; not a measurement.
{"formula": "YCoAl5", "space_group": "P4/mmm", "property": "Bader charges", "method": {"name": "r²SCAN, with Bader's analysis of the density", "program": "our DFT code", "known_error": "In our tests on over 100 crystals, our DFT code's and VASP's mean charges of an element differed by 0.01 e in the median, and by about 0.3 e at most, in perchlorates, where our DFT code's match a calculation with all the electrons."}, "notes": ["Sites are numbered by element in the order of the structure's list, and are given only where an element's atoms differ by 0.05 e or more.", "A Bader charge is not an oxidation state: in a salt it's usually smaller, and in an alloy it also counts how the atoms share the space.", "Our own script averages the atoms' charges, and gives any maximum of the density on a bond between two like atoms of a non-metal or metalloid to those atoms.", "Electrons between the atoms, as in an electride, count as an atom's unless the density has a maximum there.", "The remaining notes are on the crystal's structure and ground state.", "r²SCAN puts the magnetic metals Cr, Fe and Co too low in energy beside many of their compounds, so one that has been made can seem unstable, most of all where that element is among its competing phases."], "values": {"mean_charges_e": {"Y": 1.29, "Co": -3.97, "Al": 0.54}, "charges_of_unlike_sites_e": {"Al1": -0.65, "Al2": 0.83}, "mean_basin_volumes_Å3": {"Y": 15.2, "Co": 30.8, "Al": 14.7}}, "structure": {"cell": {"a": 4.18, "c": 6.837}, "sites": [["Y", "1a", 0, 0, 0], ["Co", "1b", 0, 0, 0.5], ["Al", "1c", 0.5, 0.5, 0], ["Al", "4i", 0, 0.5, 0.3127]], "relaxed_in": "r²SCAN", "starting_structure": "a calculated one from the Alexandria database"}, "ground_state": {"method": "r²SCAN", "program": "our DFT code", "energy_above_hull_meV_per_atom": 12, "magnetic_order": "none"}, "run_times": {"this_property": ["Our DFT code, r²SCAN single point with Bader charges (7 atoms, 720 k-points): 17 s on 4 vCPUs (AMD EPYC)."]}}